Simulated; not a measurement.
{"formula": "SrLaPS", "space_group": "R3m", "property": "dielectric response", "method": {"name": "r²SCAN perturbation theory for the field, and r²SCAN+rVV10 finite displacements for the vibrations, at 0 K", "program": "dft", "known_error": "In our tests against measurements, in r²SCAN, electronic permittivities of main-group and closed-shell compounds were typically 4% too high (65 crystals), and static ones under 20 were 4% off (85, mostly measured at room temperature)."}, "notes": ["In our tests on crystals that have gaps under 1.5 eV and no Pb or Bi, the electronic permittivity was up to 40% off.", "The indices and the reflectance, at normal incidence, hold well below the gap and above the vibrations, and the polarisability is by Clausius and Mossotti's relation. A single permittivity is a mean over directions, and the single index and the reflectance follow from the mean electronic permittivity. The principal indices are listed lowest first, and the birefringence is their spread.", "Tensors have x along a and y in the plane of a and b, and a Born tensor is that of the atom at its site's listed position, with a row for each direction of the field.", "The listed frequencies are harmonic, at Γ and transverse, with each degenerate set given once. Stability away from Γ wasn't calculated.", "The static permittivity is for a cell that keeps its shape, so it leaves out any part from a piezoelectric strain.", "The remaining notes are on the crystal's structure and ground state.", "The gap in r²SCAN+rVV10 is typically 20 to 30% too narrow, by our tests."], "caution": "Some of these results are doubtful; see the notes after them.", "structure": {"cell": {"a": 4.286, "c": 20.951}, "sites": [["Sr", "3a", 0, 0, 0], ["La", "3a", 0, 0, 0.4956], ["P", "3a", 0, 0, 0.7546], ["S", "3a", 0, 0, 0.2467]], "relaxed_in": "r²SCAN+rVV10", "starting_structure": "a calculated one from the Alexandria database"}, "values": {"static_permittivity": 18.8, "electronic_permittivity": 7.2, "ionic_permittivity": 11.6, "refractive_index": 2.68, "principal_refractive_indices": [2.543, 2.75, 2.75], "birefringence": 0.207, "reflectance_below_the_gap": 0.209, "electronic_polarisability_Å3_per_formula_unit": 17.9, "static_permittivity_tensor": [[20.6, 0, 0], [0, 20.6, 0], [0, 0, 15.2]], "electronic_permittivity_tensor": [[7.56, 0, 0], [0, 7.56, 0], [0, 0, 6.47]], "born_charges_e": [{"site": "Sr", "mean": 2.51, "tensor": [[2.31, 0, 0], [0, 2.31, 0], [0, 0, 2.92]]}, {"site": "La", "mean": 3.9, "tensor": [[4.4, 0, 0], [0, 4.4, 0], [0, 0, 2.88]]}, {"site": "P", "mean": -3.54, "tensor": [[-3.88, 0, 0], [0, -3.88, 0], [0, 0, -2.85]]}, {"site": "S", "mean": -2.87, "tensor": [[-2.83, 0, 0], [0, -2.83, 0], [0, 0, -2.95]]}], "infrared_active_frequencies_cm-1": [99, 169, 169, 190, 214, 271], "permittivity_that_each_adds": [0.56, 5.86, 0.84, 1.96, 2.28, 0.1], "other_optical_frequencies_cm-1": [], "highest_polar_longitudinal_frequency_cm-1": 302}, "ground_state": {"method": "r²SCAN+rVV10", "program": "dft", "energy_above_hull_meV_per_atom": 67, "magnetic_order": "none"}, "notes_on_the_results": {"notes": ["The least direct gap is only 1.35 eV in r²SCAN+rVV10, whose gaps are usually too narrow, so the electronic permittivity and the figures that grow with it may be too large. In our tests r²SCAN's ε∞ was 7% above measurement in GaAs, but 29% in Cu₂O, whose band edge has d states.", "Of the 11.6 that the ions add to the mean permittivity, 5.86 comes from the vibration at 169 cm⁻¹ (kinetic energy 78% S and 13% Sr), 2.28 from that at 214 cm⁻¹ (86% P) and 1.96 from that at 190 cm⁻¹ (56% S, 32% La and 12% P). The lowest vibration that adds 0.1 or more is at 99 cm⁻¹ (55% Sr and 43% La), and adds 0.56. The polar vibrations' mean frequency, weighted by what each adds and taken over inverse squares, is 171 cm⁻¹.", "The lowest optical vibration's kinetic energy is 55% Sr and 43% La, and the highest one's 73% P and 25% S."]}, "run_times": {"this_property": ["r²SCAN+rVV10 finite-difference Γ-point phonons with their ground state (4 atoms, 196 k-points): 9 s on 16 vCPUs (AMD EPYC).", "r²SCAN DFPT permittivity and Born charges with their ground state (4 atoms, 196 k-points, further k-points of its own for the field's response): 53 s on 4 vCPUs (Intel Xeon).", "Together these used 5.9 vCPU-minutes."]}}